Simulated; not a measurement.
{"formula": "Pt2PdIn", "space_group": "P4/mmm", "property": "orbital make-up of the electronic states", "method": {"name": "r²SCAN, with Löwdin's projections of the states", "program": "our DFT code", "known_error": "In our tests on 61 crystals, our DFT code and VASP agreed within 0.05 eV on a centre and 1 point on a share nine times in ten, but another choice of orbitals often changes a share by 10 to 60% of itself, and typically moves a centre by 0.1 eV, or by 0.3 for an early metal's d and 0.7 for a metal's p."}, "notes": ["Our DFT code projects the states on free atoms' orbitals, made orthogonal by Löwdin's method, and our own script averages over energy, so counts and shares are approximate.", "A shell's centre is the mean energy of the middle 80% of its filled states, over all its element's atoms, and its marks are the means around their 10% and 90% points. Its count includes its share of the bonds, so a formally empty shell has one too.", "Energies are from the Fermi level, and states are counted down to −12 eV, or −17 for In 5s and In 5p. A shell may have gaps between its marks, so its centre is a mean and needn't be a level. Weight in a distant band can pull a mark far out, and the centre too.", "Densities of states are of both spins, and are converged to about 5%, except beside narrow peaks and in dips. Those at the Fermi level are averaged over about 0.1 eV, so beside a steep edge they take in its tail.", "The rest of the states lies in shells that aren't named, such as most elements' outer s, or in no orbital, as between the atoms. Most metals' empty p shells aren't projected on, so their neighbours' counts and shares take in part of that weight.", "These states are calculated without spin–orbit coupling, which would split In 5p and Pt 5d."], "values": {"filled_shells": {"Pt 5d": {"electrons_per_atom": 9.0, "centre_eV": -2.89, "lower_mark_eV": -5.0, "upper_mark_eV": -0.8}, "Pd 4d": {"electrons_per_atom": 9.3, "centre_eV": -2.77, "lower_mark_eV": -4.9, "upper_mark_eV": -0.9}, "In 5s": {"electrons_per_atom": 1.1, "centre_eV": -6.22, "lower_mark_eV": -8.6, "upper_mark_eV": -0.5}, "In 5p": {"electrons_per_atom": 2.0, "centre_eV": -4.32, "lower_mark_eV": -7.0, "upper_mark_eV": -1.5}}, "states_at_the_fermi_level_per_eV_per_atom": 0.84, "mean_states_per_eV_per_atom_in_ranges_from_the_fermi_level": {"−1.5 to 0 eV": 1.12, "−0.3 to 0 eV": 0.99, "0 to 0.3 eV": 0.56, "0 to 1.5 eV": 0.26}, "shares_at_the_fermi_level_percent": {"Pt 5d": 54, "Pd 4d": 28, "In 5s": 5, "In 5p": 3, "the rest": 9}, "states_at_the_fermi_level_per_eV_per_atom_of_its_element": {"Pt 5d": 0.91, "Pd 4d": 0.94, "In 5s": 0.18, "In 5p": 0.11}}, "structure": {"cell": {"a": 3.988, "c": 4.052}, "sites": [["Pt", "2e", 0, 0.5, 0.5], ["Pd", "1a", 0, 0, 0], ["In", "1c", 0.5, 0.5, 0]], "relaxed_in": "r²SCAN", "starting_structure": "a calculated one from the Alexandria database"}, "ground_state": {"method": "r²SCAN", "program": "our DFT code", "energy_above_hull_meV_per_atom": 5, "magnetic_order": "none"}, "notes_on_the_results": {"notes": ["Within 1.5 eV of the Fermi level the density of states, per eV and atom and averaged over about 0.1 eV, is highest (1.74) at the lower end of that range. Within 1.5 eV of the Fermi level it is lowest (0.088) at +0.90 eV."]}, "run_times": {"this_property": ["Our DFT code, r²SCAN single point with density of states (4 atoms, 9×9×9 k-mesh, 4,624-point k-mesh for the density of states): 24 s on 4 vCPUs (AMD EPYC)."]}}